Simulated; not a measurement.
{"formula": "PbHg2TeO6", "space_group": "R-3", "property": "electric field gradients and quadrupole couplings", "method": {"name": "r²SCAN", "program": "dft", "known_error": "These runs use's own PAW data, which differ from the ground state's."}, "notes": ["The gradients are for atoms at rest. Vzz is the tensor's principal value of largest size. A coupling is the size of eQVzz/h, for the isotope's tabulated quadrupole moment Q (Stone, IAEA, INDC(NDS)-0833, 2021).", "Spin–orbit coupling is left out, which can move the gradients at and beside Pb, Hg and Te. In our tests it moved some heavy elements' by next to nothing, and Bi's in Bi₂Se₃ by over half.", "We haven't compared a gradient at Pb and Hg with measurement, so the known error doesn't cover it.", "The remaining notes are on the crystal's structure and ground state.", "The gap in r²SCAN is typically 20 to 30% too narrow, by our tests."], "caution": "Some of these results are doubtful; see the notes after them.", "structure": {"cell": {"a": 5.844, "c": 14.71}, "sites": [["Pb", "3a", 0, 0, 0], ["Hg", "6c", 0, 0, 0.2489], ["Te", "3b", 0, 0, 0.5], ["O", "18f", 0.0107, 0.2755, 0.5769]], "relaxed_in": "r²SCAN", "starting_structure": "a calculated one from the Alexandria database"}, "values": {"sites": {"Pb": {"Vzz_1e21_V_per_m2": 1.72, "asymmetry": 0.0}, "Hg": {"Vzz_1e21_V_per_m2": 46.8, "asymmetry": 0.0, "Vzz_axis": "along c", "isotope": "201Hg", "quadrupole_coupling_size_MHz": 438, "highest_NQR_line_MHz": 219}, "Te": {"Vzz_1e21_V_per_m2": 0.49, "asymmetry": 0.0}, "O": {"Vzz_1e21_V_per_m2": 11.0, "asymmetry": 0.8, "isotope": "17O", "quadrupole_coupling_size_MHz": 6.79, "highest_NQR_line_MHz": 1.85}}}, "ground_state": {"method": "r²SCAN", "program": "dft", "energy_above_hull_meV_per_atom": 42, "magnetic_order": "none"}, "notes_on_the_results": {"notes": ["Where the asymmetry is near 1, Vzz's sign and axis say little."]}, "run_times": {"this_property": ["r²SCAN single point with electric field gradients (10 atoms, 320 k-points): 26 s on 4 vCPUs (Intel Xeon)."]}}